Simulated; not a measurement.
{"formula": "Cu2(PO4)(OH)", "space_group": "P2_1/c", "property": "magnetic ground state among collinear orders", "method": {"name": "r²SCAN+U (U = 3 eV on Cu)", "program": "dft", "known_error": "It can choose the wrong order, or give one to a crystal that really has none, and on three antiferromagnets of divalent Cu in our tests, r²SCAN with a U made the strongest coupling 1.3 to 1.9 times the measured one. Its competing phases and elements may have used any of our builds. Put on one zero, their energies agreed within 0.13 meV per atom in nine of ten, but about one magnetic run in fifty ended in another state."}, "notes": ["The moments are spins alone, and a site's is that within a sphere whose radius is about 0.4 of its atom's shortest bond.", "A label such as Cu2 counts that element's sites, in the structure's order.", "In our tests on ten oxides and oxychlorides of divalent Cu, the gap in r²SCAN with a U missed measured ones by 0.4 eV on average, and was from 1.0 too narrow to 0.4 too wide."], "caution": "Some of these results are doubtful; see the notes after them.", "values": {"magnetic_order": "antiferromagnetic", "kind_of_order_is_decided_in_this_method": true, "net_moment_μB_per_formula_unit": 0.0, "site_moments_μB": {"Cu2": [0.74, -0.74], "Cu1": [0.75, -0.75]}, "list_of_orders": [{"order": "the ground state's order (spins opposed in all of the Cu–Cu pairs at 2.93 Å, none at 2.97 Å, all at 3.06 Å, all at 3.44 Å, none at 6.65 Å and all at 6.68 Å)", "energy_meV_per_magnetic_atom": -11.9}, {"order": "spins opposed in none of the Cu–Cu pairs at 2.93 Å, none at 2.97 Å, all at 3.06 Å, all at 3.44 Å, all at 6.65 Å and all at 6.68 Å", "energy_meV_per_magnetic_atom": -11.5}, {"order": "spins opposed in none of the Cu–Cu pairs at 2.93 Å, none at 2.97 Å, none at 3.06 Å, all at 3.44 Å, none at 6.65 Å and none at 6.68 Å", "energy_meV_per_magnetic_atom": -11.0}, {"order": "spins opposed in all of the Cu–Cu pairs at 2.93 Å, none at 2.97 Å, none at 3.06 Å, all at 3.44 Å, all at 6.65 Å and all at 6.68 Å", "energy_meV_per_magnetic_atom": -10.5}, {"order": "parallel spins", "energy_meV_per_magnetic_atom": 0}]}, "structure": {"cell": {"a": 5.887, "b": 8.387, "c": 9.964, "beta": 126.12}, "sites": [["Cu", "4e", 0.1258, 0.126, 0.1376], ["Cu", "4e", 0.2478, 0.5018, 0.9983], ["H", "4e", 0.4118, 0.2102, 0.4224], ["P", "4e", 0.2395, 0.7483, 0.2333], ["O", "4e", 0.1103, 0.7291, 0.8278], ["O", "4e", 0.1349, 0.5879, 0.1341], ["O", "4e", 0.1379, 0.6161, 0.6027], ["O", "4e", 0.3772, 0.1034, 0.376], ["O", "4e", 0.4406, 0.2493, 0.6454]], "relaxed_in": "r²SCAN+U (U = 3 eV on Cu)", "starting_structure": "a measured one from the Crystallography Open Database"}, "ground_state": {"method": "r²SCAN+U", "program": "dft", "energy_above_hull_meV_per_atom": 0}, "notes_on_the_results": {"notes": ["By their coarse meshes of k-points, the list's energies can be several meV off.", "The crystal's relaxation began in space group Pnnm with 36 atoms in the primitive cell, and didn't keep that symmetry.", "Spins are opposed in half of the Cu2–Cu2 pairs at 2.94 Å and in all of the Cu1–Cu1 pairs at 3.06 Å.", "This is the lowest state found from 46 collinear starts. The list's distances and energies, per Cu, are from rougher runs with fewer k-points, on the structure relaxed from parallel spins. With the two compared states relaxed and with the full k-points, this state lies 14.3 meV per Cu below parallel spins. The list leaves out further states, from −10.5 up.", "The electrons with a U may settle in several states, and this is the lowest that a search found in this cell."]}}